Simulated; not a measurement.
{"property": "capture of carriers at a defect's level", "host": "bixbyite Y₂O₃", "formula": "Y2O3", "space_group": "Ia-3", "defect": "F on a site of O", "symbol": "F_O", "level": "(0/-1)", "method": "Every value is calculated by DFT, and not measured, in our plane-wave PAW DFT code. Each is under its method's name: the screened hybrid HSE06; DD-r²SCAN, which is r²SCAN with a share of 1/ε∞ = 0.267 of unscreened exact exchange; the middle-range hybrid HISS; or plain r²SCAN, whose gap is too narrow. The cell has 160 sites, on r²SCAN's lattice, with one mean-value k-point and smooth cutoffs centred on 510 eV (HSE06 and HISS) and 570 eV (DD-r²SCAN and r²SCAN). Each charge's start came from a search of many sites, shapes and spins in r²SCAN and HSE06, on an earlier build. HSE06 relaxed those starts. To find two states that a downhill path joins, one charge's structure is then given the other charge and relaxed. Each method relaxed both states at those spins, and followed each along the line through the minima, with closed shells kept unpolarised. Lower electronic states were searched for at both minima's structures, and not at the other points. The points take a looser SCF tolerance than the default, which moved a test's energy by under 0.2 meV. Where the carrier leaves its orbital on the defect, the difference of the two curves is extended as a straight line. Levels have Kumagai and Oba's correction (Phys. Rev. B 89, 195205), and count from that method's own band edges. The ions beyond the cell are added, as a second vibration that a point charge displaces, to the relaxation energies, Huang–Rhys factors, light, barriers and cross-sections. Cross-sections follow Alkauskas, Yan and Van de Walle (Phys. Rev. B 90, 075202), on each method's anharmonic curves. All take HSE06's electron–phonon coupling with the bands within 26 meV of the edge, uncorrected for the cell's charge, and a point charge's Sommerfeld factor at HSE06's harmonic mean mass. That analysis is by our own code. There is no spin–orbit coupling, dispersion term, vibrational entropy or narrowing of the gap by vibrations.", "lab_check": {"result": "This kind missed most of the marks that were set before it was compared with measurements. Only its levels passed. The figures are HSE06's, mostly for Si, Ge and GaN, and no gate oxide or silicon nitride was checked.", "levels": "Passed in HSE06 and DD-r²SCAN, and missed in the other two. 55 of 57 were found, and missed by 0.13 eV on average (10% of the gap), and by up to 0.67. DD-r²SCAN's missed by 0.13, HISS's by 0.18 and r²SCAN's by 0.28. Differences within a host missed by 0.14 eV, which is 90% of their mean size, though those over 0.2 eV had the right sign in 93% of pairs. The only three in oxides (Ga₂O₃ and ZnO) were all about 0.4 eV too shallow (34 to 71% of their depth). HSE06's gaps of GaN and AlN are 8% too narrow, and the other hybrids' 5 to 16% too wide. Oxides' gaps may be further off.", "relaxation_energies": "Missed. 20 were too large by 0.17 eV on average (53% of the measured mean), as an offset and not a factor, and the other hybrids' were larger still. In GaN about 0.07 eV of that comes from how the measured ones are defined. Changes within a host were good to 28%, and those over 0.1 eV had the right sign in 96% of pairs. Ten phonon energies were 37% too low, largely as they leave out the ions beyond the cell.", "light": "Missed. All 16 energies were too low, by 0.45 eV on average (17%; DD-r²SCAN's missed by 12% and HISS's by 11%) and by up to 1.3 in ZnO, though changes over 0.2 eV within a host all had the right sign. Ten widths in GaN were within 11% on average, but their order was unreliable.", "cross_sections": "Missed badly. 30 of 44 got a value. The 16 that release under three times their relaxation energy were off by a median factor of 10, and by up to 10⁵. The other 14 were off by a median factor of about 6,000, and by up to 10¹⁰ or more, nearly all too low, as were all 7 at attractive centres.", "barriers": "Missed. The cross-sections' own had a value for only 11, which missed by 0.02 eV on average, or as much as their size. Of the 16 classical barriers on the curves, 8 were under 0.1 eV, and the rest were 0.12 to 2.3 eV. So a high barrier or a small cross-section here doesn't show that the real capture is slow."}, "known_error": "A random sample, of 69 levels of 25 defects, was repeated in HSE06 in a cell about twice as large, at one k-point. In gaps over 2 eV the levels moved by 0.3% of the gap on average, the relaxation energies by 1.5% of their mean and the barriers by 5% of theirs. In narrower gaps those were 1.3%, 7% and 27%, the last mostly in a few cases. Cross-sections typically moved under twofold, but at worst by over 10⁵ (in Ge). By the later, fuller set of those repeats, about one in nine distances between the minima, and one in seven Huang–Rhys factors, moved by 10% or more. Searching 26 crossings in all coordinates changed their barriers by about 20% of their mean, and lowered 5 by over 0.1 eV. In a small cell, VASP's HSE06 repeated 172 sums of the two relaxation energies to 0.3% of their mean in the wider gaps, and to 0.5% in the narrower. In one more it ended in another electronic state, and was 55% higher. A barrier that rests on an extended curve is rough. Searching 61 defects again, with three times the random moves, found a lower state at 7 of their 183 stable charges (4%).", "definitions": "Q is the mass-weighted distance along the straight line from the higher charge's minimum (x = 0) to the lower's (x = 1). A charge's relaxation energy is its energy at the other's structure above its own minimum. Its phonon energy is from the cell's curvature along Q about that minimum, and its Huang–Rhys factor counts the phonons in its relaxation. A barrier on the curves is the least classical energy at which the two states meet, with the carrier at its band's edge. Tunnelling or a crossing off the line can make a real activation energy far lower, and a repulsive centre's field adds to it. Marcus's is (released − λ)²/4λ, for the mean relaxation energy λ, where the two are within twofold. A capture is inverted if it releases more than the final charge's relaxation energy. Light's energies are vertical ones, between the level and that band's edge. They're given where they lie in the gap and both charges keep the carrier on the defect, and don't show that it glows. A width is at half height, for a Gaussian. It takes one vibration along the line for all those in the cell, and so is narrower than they would give wherever soft and stiff ones both take part. A cross-section is for direct capture by many phonons alone, into one final structure, and is the coefficient over √(3kT/m), with the density-of-states mass. It leaves out capture through excited or hydrogen-like states, other vibrations, Auger capture and light, so a real one can be far larger. The carrier is taken to be in its band, though many oxides trap holes by themselves. A host's atom between the sites, with an empty site beside it, has sometimes just swung aside by about 1 Å, with its bonds whole. A small v is a vacancy.", "notes_with_values_in_HSE06_unless_they_name_another_method": ["In this host HSE06 traps a hole with no defect, about 0.13 eV from its band's edge. So a defect binds one only by as much as its level is deeper than that.", "Some of these results are doubtful; see the notes after them."], "band_gap_eV": {"HSE06": 5.66, "DD-r²SCAN": 6.82, "HISS": 6.42, "r²SCAN": 4.67}, "level_above_valence_band_eV": {"HSE06": 4.69, "DD-r²SCAN": 5.46, "HISS": 5.35, "r²SCAN": 3.95}, "distance_between_the_minima_u½Å": {"HSE06": 1.98, "DD-r²SCAN": 1.96, "HISS": 1.98, "r²SCAN": 1.88}, "longest_move_of_an_atom_Å": {"HSE06": 0.17, "DD-r²SCAN": 0.16, "HISS": 0.17, "r²SCAN": 0.15}, "part_of_each_relaxation_energy_from_ions_beyond_the_cell_eV": 0.29, "states": [{"charge": 0, "net_spin_μB": 1, "structure_in_HSE06": "One F lies between the sites, with 4 Y at 2.27 to 2.53 Å and 5 O at 2.56 to 2.75 Å. A 4-fold site of O is empty, 2.21 Å from the F.", "relaxation_energy_eV": {"HSE06": 0.84, "DD-r²SCAN": 0.86, "HISS": 0.88, "r²SCAN": 0.77}, "phonon_energy_meV": {"HSE06": 34, "DD-r²SCAN": 35, "HISS": 35, "r²SCAN": 34}, "Huang_Rhys_factor": {"HSE06": 20.0, "DD-r²SCAN": 20.0, "HISS": 21.0, "r²SCAN": 18.0}}, {"charge": -1, "net_spin_μB": 0, "structure_in_HSE06": "One F lies between the sites, with 4 Y at 2.30 to 2.40 Å and 5 O at 2.56 to 2.63 Å. A 4-fold site of O is empty, 2.38 Å from the F.", "relaxation_energy_eV": {"HSE06": 0.8, "DD-r²SCAN": 0.83, "HISS": 0.85, "r²SCAN": 0.72}, "phonon_energy_meV": {"HSE06": 34, "DD-r²SCAN": 35, "HISS": 35, "r²SCAN": 33}, "Huang_Rhys_factor": {"HSE06": 19.0, "DD-r²SCAN": 19.0, "HISS": 20.0, "r²SCAN": 17.0}}], "electron_capture": {"reaction": "F_O(0) + e⁻ → F_O(-1)", "centre": "neutral", "energy_released_eV": {"HSE06": 0.97, "DD-r²SCAN": 1.35, "HISS": 1.07, "r²SCAN": 0.72}, "barrier_on_the_curves_eV": {"HSE06": 0.01, "DD-r²SCAN": 0.09, "HISS": 0.02, "r²SCAN": 0.0}, "Marcus's_barrier_eV": {"HSE06": 0.01, "DD-r²SCAN": 0.08, "HISS": 0.01, "r²SCAN": 0.0}, "emitted_light_eV": {"HSE06": 0.17, "DD-r²SCAN": 0.52, "HISS": 0.23}, "absorbed_light_that_frees_the_carrier_eV": {"HSE06": 1.81, "DD-r²SCAN": 2.21, "HISS": 1.96, "r²SCAN": 1.49}, "direct_multiphonon_cross_section_at_300_K_cm²": {"HSE06": 6.6e-14, "DD-r²SCAN": 9.6e-15, "HISS": 5.6e-14, "r²SCAN": 7.6e-14}, "its_range_among_the_hybrids_in_decades": 0.8, "in_HSE06": {"coupling_eV_per_u½Å": 0.089, "coupling_taken_at": "F_O(-1)", "Sommerfeld_factor_at_300_K": 1.0, "coefficient_at_300_K_cm³_per_s": 1.1e-06, "cross_section_cm²": {"150 K": 9.1e-14, "450 K": 5.3e-14}, "its_activation_energy_near_300_K_eV": -0.01}}, "hole_capture": {"reaction": "F_O(-1) + h⁺ → F_O(0)", "centre": "attractive", "energy_released_eV": {"HSE06": 4.69, "DD-r²SCAN": 5.46, "HISS": 5.35, "r²SCAN": 3.95}, "barrier_on_the_curves_eV": {"HSE06": "over 2.5", "DD-r²SCAN": "over 2.5", "HISS": "over 2.5", "r²SCAN": "over 2.5"}, "Marcus's_barrier_eV": {"HSE06": "over 2.5", "DD-r²SCAN": "over 2.5", "HISS": "over 2.5", "r²SCAN": "over 2.5"}, "emitted_light_eV": {"HSE06": 3.85, "DD-r²SCAN": 4.6, "HISS": 4.46, "r²SCAN": 3.18}, "its_width_at_0_K_eV": {"HSE06": 0.47, "DD-r²SCAN": 0.48, "HISS": 0.49, "r²SCAN": 0.46}, "absorbed_light_that_frees_the_carrier_eV": {"HSE06": 5.48, "DD-r²SCAN": 6.3, "HISS": 6.19}, "doubts_on_the_cross_section": "In HSE06 the capture releases over three times its relaxation energy, where one vibration gives far too little, and other routes usually take over. An attractive centre often captures much faster through its hydrogen-like states.", "direct_multiphonon_cross_section_at_300_K_cm²": {"HSE06": "under 1e-24", "DD-r²SCAN": "under 1e-24", "HISS": "under 1e-24", "r²SCAN": "under 1e-24"}, "in_HSE06": {"coupling_eV_per_u½Å": 0.0061, "coupling_taken_at": "F_O(0)", "Sommerfeld_factor_at_300_K": 20.0}}, "agreement_between_methods": {"the_level_lies": {"in the gap's upper half": "HSE06, DD-r²SCAN, HISS and r²SCAN"}, "the_lower_barrier_on_the_curves_is": {"the electron's": "HSE06, DD-r²SCAN, HISS and r²SCAN"}, "the_electron's_capture_is": {"inverted": "HSE06, DD-r²SCAN and HISS", "not inverted": "r²SCAN"}, "the_hole's_capture_is": {"inverted": "HSE06, DD-r²SCAN, HISS and r²SCAN"}, "range_of_λ_among_the_hybrids_as_percent_of_its_mean": 5}, "atoms_in_HSE06": {"orbital_that_takes_the_carrier": "By Löwdin's projections at x = 0.5 and one k-point, which can make like atoms differ, it has 28% on Y3 (mostly d), 20% on Y2 (mostly d), 16% on Y4 (mostly d) and 14% on Y1 (mostly d), and 2% on the half of the atoms that is furthest from the defect.", "bonds_and_near_distances_that_change_most_Å_from_0_to_-1": ["Y6–F1 2.527 → 2.404", "Y2–O8 2.238 → 2.333", "Y5–F1 2.481 → 2.391", "Y1–O9 2.207 → 2.292", "Y3–O10 2.205 → 2.283", "O11–Y4 2.169 → 2.232"], "columns": "atom | place at x = 0, in Å from the defect's middle | move to x = 1, in Å | moments at x = 0 and 1, in μB", "nearest_atoms": ["F1 | 0.02 -1.10 -0.04 | 0.02 -0.17 0.02 | 0.03 0.00", "Y1 | -1.41 -0.08 -1.47 | 0.06 0.02 0.08 | 0.13 0.00", "Y2 | 1.63 -0.05 1.22 | -0.06 0.04 -0.04 | 0.19 0.00", "Y3 | -1.47 2.80 0.91 | 0.04 -0.05 0.00 | 0.26 0.00", "Y4 | 1.30 2.42 -1.51 | -0.04 -0.03 0.05 | 0.16 0.00", "Y5 | -1.33 -2.51 1.49 | 0.01 -0.01 0.00 | 0.01 0.00", "Y6 | 1.21 -2.87 -1.40 | -0.01 -0.01 0.01 | 0.00 0.00", "O1 | 0.02 -0.93 2.51 | 0.00 -0.04 0.01 | 0.01 0.00", "O2 | 2.57 -1.34 -0.44 | 0.00 0.00 -0.01 | 0.00 0.00", "O3 | 0.10 -1.35 -2.64 | 0.01 0.01 0.01 | 0.00 0.00", "O4 | -2.58 -1.47 -0.08 | 0.01 0.00 0.02 | 0.00 0.00", "O5 | -0.38 -3.83 -0.07 | -0.01 -0.05 0.01 | 0.00 0.00", "O6 | 2.76 1.53 -0.07 | 0.07 0.00 -0.01 | 0.02 0.00", "O7 | -2.79 1.43 -0.40 | -0.06 0.00 0.00 | 0.02 0.00", "O8 | 2.87 -1.44 2.46 | 0.01 -0.01 0.01 | 0.01 0.00", "O9 | -2.77 -1.00 -2.94 | 0.00 0.01 0.01 | 0.00 0.00", "O10 | -2.79 4.34 0.04 | -0.01 0.01 -0.03 | 0.01 0.00", "O11 | 2.42 4.00 -2.51 | 0.01 0.00 0.01 | 0.01 0.00"]}, "curves_in_HSE06": {"columns": "x | Q in u½Å | the cell's energy in eV above its own minimum, of F_O(0) | of F_O(-1). Brackets mark a point that the curve leaves out, as one charge's electrons are changing their state there or before it, and a dash one that wasn't obtained.", "points": ["-2.25 | -4.46 | 2.495 | –", "-1.62 | -3.21 | 1.385 | (2.709)", "-1.05 | -2.09 | 0.597 | (1.857)", "-0.51 | -1.01 | 0.139 | 1.089", "0.00 | 0.00 | 0.000 | 0.506", "0.25 | 0.50 | 0.034 | 0.290", "0.50 | 0.99 | 0.136 | 0.131", "0.75 | 1.49 | 0.307 | 0.033", "1.00 | 1.98 | 0.546 | 0.000", "1.51 | 3.00 | 1.255 | 0.145", "2.04 | 4.05 | 2.287 | 0.606", "2.57 | 5.10 | 3.649 | 1.405", "3.13 | 6.20 | 5.406 | 2.604"]}, "host_crystal": {"primitive_cell_Å": ["5.3045 5.3045 5.3045", "5.3045 -5.3045 -5.3045", "-5.3045 5.3045 -5.3045"], "supercell_matrix": [[-1, 1, 0], [0, -1, 1], [1, 2, 1]], "nearest_image_Å": 15, "means_over_directions_in_r²SCAN": {"optical_permittivity": 3.75, "static_permittivity": 12.8, "mean_longitudinal_optical_phonon_meV": 74}, "masses_of_one_band_and_valley_in_HSE06": {"electron": {"density_of_states": 0.52, "harmonic_mean": 0.52}, "hole": {"density_of_states": 2.9, "harmonic_mean": 2.5}}}, "notes_on_the_results": {"notes_with_values_in_HSE06_unless_they_name_another_method": ["This F_O(0) lies 0.40 eV above the lowest that was found at that charge, and so is metastable. The level between the two charges' lowest states is at 5.09 eV from the valence band's edge.", "In F_O(0), F has left its site.", "In F_O(-1), F has left its site."]}, "run_times": ["HSE06 relaxation and search for lower electronic states in our DFT code, 4 runs (160 atoms): 30 to 43 s each on one H100.", "HSE06 in our DFT code: both charges' relaxations, the points of both curves, and the searches for lower electronic states (160 atoms): 219 s on one H100.", "HSE06 relaxation of the perfect supercell, and band edges in the primitive cell, in our DFT code (160 atoms): 20 s on one H200.", "HSE06 electron–phonon couplings with the band edges in our DFT code (160 atoms): 291 s on one H100.", "DD-r²SCAN in our DFT code: both charges' relaxations, the points of both curves, and the searches for lower electronic states (160 atoms): 405 s on one H100.", "DD-r²SCAN relaxation of the perfect supercell, and band edges in the primitive cell, in our DFT code (160 atoms): 19 s on one H100.", "HISS in our DFT code: both charges' relaxations, the points of both curves, and the searches for lower electronic states (160 atoms): 283 s on one H100.", "HISS relaxation of the perfect supercell, and band edges in the primitive cell, in our DFT code (160 atoms): 37 s on one H200.", "r²SCAN in our DFT code: both charges' relaxations, the points of both curves, and the searches for lower electronic states (160 atoms): 1,989 s on 32 vCPUs (AMD EPYC 9755).", "r²SCAN relaxation of the perfect supercell, and band edges in the primitive cell, in our DFT code (160 atoms): 32 s on 32 vCPUs (AMD EPYC 9755)."]}